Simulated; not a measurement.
{"reaction": "[Ge(OH)₄] + C₄H₆O₆ ⇌ [Ge(C₄H₄O₆)(OH)₂(H₂O)] + H₂O", "what": "Exchange of hydroxide, oxide or water for C₄H₆O₆, to give Ge(IV) with 1 × L-tartrate, at a net charge of 0", "ligand": {"name": "L-tartrate", "as_a_neutral_molecule": "C₄H₆O₆", "SMILES_without_its_movable_protons,_and_with_its_donors_numbered": "[O-:2]C(=[O:3])[C@H]([O-:1])[C@@H]([O-:6])C([O-:4])=[O:5]"}, "about": "An equilibrium in water at 25 °C and infinite dilution, of the sort that decides what wet etches, cleans and polishes dissolve and keep in solution. A complex here has one central atom, and is given in its lowest form found, with whatever number of bound waters that has. Ions and ligands are crossed to fill series, so many of these species would really precipitate, polymerise or react further, or form too slowly to be seen, and none of that is considered.", "series": ["Exchange of hydroxide, oxide or water for C₄H₆O₆, to give M(IV) with 1 × L-tartrate, at a net charge of 0", "Exchange of hydroxide, oxide or water for L, with a charge of 0, to give Ge(IV) with 1 × L, at a net charge of 0", "Exchange of hydroxide, oxide or water for C₄H₆O₆, to give Ge(IV) with n × L-tartrate, at a net charge of 0", "Exchange of hydroxide, oxide or water for C₄H₆O₆, to give Ge(IV) with 1 × L-tartrate, at a net charge of q"], "method": {"solvent": "There are two models of the water, both inside a continuum. The fuller one gives each solute 12 explicit outer waters, beyond any that are bound to its centre. The other has no outer waters. The continuum has no hydrogen bonds, and hydrates small or highly charged ions too weakly, so without outer waters a reaction that neutralises charge is often too favourable by many powers of ten.", "structures": "The learned potential OrbMol-v2, with a cheap continuum and corrections from DFT, searched the number of bound waters, the donors, the protons' places, the shape and the conformation. The lowest forms were then relaxed in B3LYP-D4 by PySCF, in C-PCM water with SMD's radii, with def2-SVP on H to F, def2-TZVP on heavier atoms (less the main groups' f functions), and diffuse functions on N, chalcogens and halogens. They were ranked by their free energy in ωB97M-V, the main method, less 8 kJ/mol for each bound water, which is our estimate of its gain from outer waters. The lowest was given outer waters, as were any close second and any likely form with one or two more bound waters, which may last only among outer ones. The lowest of those was then taken, by that method and the potential's vibrations, or by DFT's own where those were in doubt. It's used in every method. The model with no outer waters uses the form from which that cluster was begun, which needn't be its own lowest. Except under its clusters, a species is described below as it is with no outer waters.", "outer_waters": "The learned potential searched about 250 arrangements of the outer waters on that form, and B3LYP-D4 relaxed the whole of the likeliest cluster in which the solute keeps its protons and ligands. Its vibrations are from one-sided differences of DFT's forces, less the potential's estimate of their anharmonic error. A solute X has the chemical potential of X(H₂O)₁₂, less that of (H₂O)₁₂ at a twelfth of the liquid's concentration. One minimum so stands for the liquid's many arrangements. Bound waters may come off as it relaxes, which leaves more than 12 outer ones, and those further ones are subtracted at water's own chemical potential. The solute's conformation isn't searched again among the waters, so it may keep an inner hydrogen bond that they would really open. A free ligand, or an ion with only water's ligands, usually has the mean of two or three independent searches. Any CCSD(T) value with outer waters is ωB97M-V's, plus what CCSD(T) changes in the reaction without them, in which each proton is for this counted as H₃O⁺ less H₂O. There is none if a species has another form among the waters.", "free_energies": "All methods share the terms for nuclear motion: a rigid rotor with B3LYP-D4's unscaled harmonic vibrations, from differences of its forces, with Grimme's free-rotor entropy for modes under about 100 cm⁻¹. Small imaginary wavenumbers, which waters' nearly free turns often give, count as real. The terms include the spin's multiplicity and the symmetry number, which for a complex and its clusters is that of its donors on the nearest ideal polyhedron, halved if it's chiral and its ligand isn't. A linear complex has the whole molecule's, if that is larger. Other forms, conformers and orbital degeneracy aren't counted. Solutes are at 1 mol/L, and water is the pure liquid.", "energies": "Final energies are single points by PySCF, in the def2-TZVPD basis with density fitting, in SMD's continuum of water at 25 °C, with SMD18's radii for Br and I and at least 2 Å for each metal. Elements past Kr have def2's scalar-relativistic core potentials, and there is no other relativity, no spin–orbit coupling and no counterpoise correction. The second continuum is C-PCM, with 1.2 times the van der Waals radii (1.32 Å for H, and at least 2.4 Å for metals) and no surface tensions. The values in a vacuum are on the same structures. There most ions with two or more negative charges don't bind their last electrons, which only the basis holds in. CCSD(T) is a composite estimate of its basis limit in a vacuum, with ωB97M-V's solvation energy added: Hartree–Fock in quadruple zeta, MP2's correlation extrapolated from triple and quadruple zeta (both by PySCF), and Psi4's DLPNO-CCSD(T) less its local MP2 in triple zeta, with its normal cut-offs, but for a tight one on pairs and looser ones on triples. The bases are jun-cc-pV(n+d)Z for H, B to F and Al to Cl, cc-pwCVnZ for the d block, and aug-cc-pwCVnZ less its highest diffuse shell for the heavier p block, with core potentials from Cu on. The d block's outer cores and the heavier p block's d shells are correlated, and other cores are frozen. On 14 small reactions of ours, the local approximation was 0.014 eV (0.6% of their mean size) from canonical CCSD(T) on average, and at most 0.04 eV (3%), and bound every complex a little too weakly.", "water": "With outer waters, a water molecule's chemical potential is the step from (H₂O)₁₂ to (H₂O)₁₃, by the means of about 16 searches of each. Without them, it's that of one molecule in the continuum, at 55.34 mol/L.", "properties": "Charges, spins and Wiberg's bond orders are of ωB97M-V's orbitals in SMD, in intrinsic atomic orbitals that are built on the free atoms' Hartree–Fock orbitals. The frontier levels are that calculation's too, where the lowest empty one is often a diffuse state, and the dipole is about the centre of mass.", "tests": "Of 464 species that were searched again with twice the starts, 13 came out over 14 kJ/mol lower with outer waters, which is 2.5 powers of ten in a constant, and 13 as much higher. The largest fall was 25 kJ/mol. Of 925 searches of outer waters on ions that had several, 1 ended over 25 kJ/mol above their middle one, or the lower of two. Such a stray is left out, but wouldn't be noticed in a complex with a ligand, which nearly always has only one. In 189 reactions with no outer waters, ωB97M-V/def2-QZVPPD was 2.9 kJ/mol from the main method on average (4.2% of their free energies' mean size). In 189 reactions with no outer waters, ωB97M-V by Psi4 was 0.9 kJ/mol from the main method on average (1.3% of their free energies' mean size).", "runs": "The runs below include those on rival forms, whose warnings needn't apply to the forms that are used."}, "results": [{"model": "with 12 outer waters", "equation": "[Ge(OH)₄] + C₄H₆O₆ ⇌ [Ge(C₄H₄O₆)(OH)₂(H₂O)] + H₂O", "known_error": "We found too few measured constants of this sort to check it. As a rough guide, this is the check of our binding constants. Against 553 binding constants that were measured, or follow from measured constants, ωB97M-V's values with 12 outer waters were 2.5 powers of ten off on average (50% of their mean size), with a mean error of +1.8.", "scatter": "Independent searches of one solute's outer waters scatter by about 6 kJ/mol, which here is a standard deviation of about 1.3 in the value.", "log₁₀ K of exchange": {"ωB97M-V": 4.2, "PBE0-D3(BJ)": 3.3, "r²SCAN-D4": 4.0, "CCSD(T)": 3.3}, "agreement": "The 4 methods agree in sign, and span 0.9, or 21% of ωB97M-V's value. They share the structures and the model of the water, whose errors aren't in that spread."}, {"model": "with no outer waters", "equation": "[Ge(OH)₄] + C₄H₆O₆ ⇌ [Ge(C₄H₄O₆)(OH)₂(H₂O)] + H₂O", "known_error": "We found too few measured constants of this sort to check it. As a rough guide, this is the check of our binding constants. Against 553 binding constants that were measured, or follow from measured constants, ωB97M-V's values with no outer waters were 9.3 powers of ten off on average (185% of their mean size), with a mean error of +9.3.", "log₁₀ K of exchange": {"ωB97M-V": -0.2, "PBE0-D3(BJ)": -0.7, "r²SCAN-D4": 0.1, "LC-ωPBE-D3(BJ)": -0.3, "CCSD(T)": -1.1}, "agreement": "The 5 methods differ in sign, and span 1.2. They share the structures and the model of the water, whose errors aren't in that spread.", "in_another_continuum": {"ωB97M-V in C-PCM": -1.5}}], "free_energy's_parts_kJ_per_mol": {"ωB97M-V energy in a vacuum": 65.8, "ωB97M-V SMD solvation": -87.2, "B3LYP-D4 nuclear motion, with spin and symmetry": 22.4, "total with no outer waters": 0.9, "ωB97M-V change to the model with outer waters": -24.9, "total with 12 outer waters": -24.0}, "species": [{"species": "[Ge(OH)₄]", "spin": "singlet", "coordination_number": 4, "shape": "tetrahedral", "bonds_to_the_centre": [{"donor": "OH", "B3LYP-D4_lengths_Å": [1.774, 1.774, 1.774, 1.774], "ωB97M-V_bond_orders": [0.78, 0.78, 0.78, 0.78]}], "ωB97M-V_charges_e": {"Ge": 1.8, "OH, on average": -0.45}, "most_positive_proton": {"on": "O", "ωB97M-V_charge_e": 0.421, "B3LYP-D4_bond_length_Å": 0.971}, "ωB97M-V_levels_eV": {"highest filled": -11.522, "lowest empty": 0.445}, "ωB97M-V_dipole_D": 0.01, "ωB97M-V_SMD_solvation_energy_kJ_per_mol": -80.2, "CCSD_T1_diagnostic": 0.0129, "B3LYP-D4_zero_point_energy_kJ_per_mol": 140.5, "B3LYP-D4_symmetric_stretch_of_the_bonds_to_the_centre_cm⁻¹": 674, "symmetry_number": 12, "searched": {"relaxations by the learned potential": 264, "constitutions ranked by DFT": 5, "forms that DFT began to relax": 7}, "its_clusters_with_outer_waters": [{"hydrogen_bonds_given_to_the_outer_waters": 4, "hydrogen_bonds_taken_from_them": 3, "ωB97M-V_charge_on_them_e": 0.18, "B3LYP-D4_bonds_to_the_centre_Å": {"OH": [1.765, 1.769, 1.777, 1.778]}, "ωB97M-V_chemical_potential_less_that_with_no_outer_waters_kJ_per_mol": 5.1}, {"hydrogen_bonds_given_to_the_outer_waters": 4, "hydrogen_bonds_taken_from_them": 5, "ωB97M-V_charge_on_them_e": 0.08, "B3LYP-D4_bonds_to_the_centre_Å": {"OH": [1.765, 1.768, 1.78, 1.783]}, "ωB97M-V_chemical_potential_less_that_with_no_outer_waters_kJ_per_mol": 11.3}, {"hydrogen_bonds_given_to_the_outer_waters": 4, "hydrogen_bonds_taken_from_them": 5, "ωB97M-V_charge_on_them_e": 0.08, "B3LYP-D4_bonds_to_the_centre_Å": {"OH": [1.767, 1.77, 1.775, 1.782]}, "ωB97M-V_chemical_potential_less_that_with_no_outer_waters_kJ_per_mol": 9.2}]}, {"species": "C₄H₆O₆", "spin": "singlet", "the_ligands'_movable_protons_are_on": {"carboxyl O": 2, "alcohol O": 2}, "most_positive_proton": {"on": "O", "ωB97M-V_charge_e": 0.438, "B3LYP-D4_bond_length_Å": 0.977}, "ωB97M-V_most_negative_donor's_charge_e": -0.63, "ωB97M-V_levels_eV": {"highest filled": -10.452, "lowest empty": 0.773}, "ωB97M-V_dipole_D": 5.71, "ωB97M-V_SMD_solvation_energy_kJ_per_mol": -78.4, "CCSD_T1_diagnostic": 0.0147, "B3LYP-D4_zero_point_energy_kJ_per_mol": 299.2, "symmetry_number": 1, "searched": {"relaxations by the learned potential": 220, "constitutions ranked by DFT": 1, "forms that DFT began to relax": 5}, "its_clusters_with_outer_waters": [{"hydrogen_bonds_given_to_the_outer_waters": 3, "hydrogen_bonds_taken_from_them": 6, "ωB97M-V_charge_on_them_e": 0.05, "ωB97M-V_chemical_potential_less_that_with_no_outer_waters_kJ_per_mol": 4.9}, {"hydrogen_bonds_given_to_the_outer_waters": 4, "hydrogen_bonds_taken_from_them": 5, "ωB97M-V_charge_on_them_e": 0.13, "ωB97M-V_chemical_potential_less_that_with_no_outer_waters_kJ_per_mol": 5.6}, {"hydrogen_bonds_given_to_the_outer_waters": 3, "hydrogen_bonds_taken_from_them": 4, "ωB97M-V_charge_on_them_e": 0.14, "ωB97M-V_chemical_potential_less_that_with_no_outer_waters_kJ_per_mol": -3.9}]}, {"species": "[Ge(C₄H₄O₆)(OH)₂(H₂O)]", "spin": "singlet", "coordination_number": 5, "shape": "trigonal bipyramidal", "opposite_each_other": ["H₂O and carboxyl O of C₄H₄O₆"], "bonds_to_the_centre": [{"donor": "alcohol O of C₄H₄O₆", "B3LYP-D4_lengths_Å": [1.805], "ωB97M-V_bond_orders": [0.68]}, {"donor": "carboxyl O of C₄H₄O₆", "B3LYP-D4_lengths_Å": [1.903], "ωB97M-V_bond_orders": [0.52]}, {"donor": "OH", "B3LYP-D4_lengths_Å": [1.773, 1.776], "ωB97M-V_bond_orders": [0.78, 0.78]}, {"donor": "H₂O", "B3LYP-D4_lengths_Å": [2.085], "ωB97M-V_bond_orders": [0.34]}], "ωB97M-V_charges_e": {"Ge": 1.75, "C₄H₄O₆": -1.11, "H₂O": 0.24, "OH, on average": -0.44}, "the_ligands'_movable_protons_are_on": {"alcohol O": 1, "carboxyl O": 1}, "most_positive_proton": {"on": "O", "ωB97M-V_charge_e": 0.455, "B3LYP-D4_bond_length_Å": 0.975}, "ωB97M-V_levels_eV": {"highest filled": -10.43, "lowest empty": 0.441}, "ωB97M-V_dipole_D": 17.22, "ωB97M-V_SMD_solvation_energy_kJ_per_mol": -215.0, "CCSD_T1_diagnostic": 0.0147, "B3LYP-D4_zero_point_energy_kJ_per_mol": 384.3, "symmetry_number": 1, "searched": {"relaxations by the learned potential": 792, "constitutions ranked by DFT": 80, "forms that DFT began to relax": 21}, "other_forms": [{"form": "[Ge(C₄H₅O₆)(OH)₃]", "spin": "singlet", "shape": "tetrahedral", "donors": {"alcohol O of C₄H₅O₆": 1, "OH": 3}, "the_ligands'_movable_protons_are_on": {"carboxyl O": 2, "alcohol O": 1}, "free_energy_above_it_with_no_outer_waters_kJ_per_mol": {"ωB97M-V": 12.0, "PBE0-D3(BJ)": 11.4, "r²SCAN-D4": 13.3, "LC-ωPBE-D3(BJ)": 12.7}}, {"form": "[Ge(C₄H₄O₆)(OH)₂]", "spin": "singlet", "shape": "tetrahedral", "donors": {"carboxyl O of C₄H₄O₆": 1, "alcohol O of C₄H₄O₆": 1, "OH": 2}, "the_ligands'_movable_protons_are_on": {"alcohol O": 1, "carboxyl O": 1}, "free_energy_above_it_with_no_outer_waters_kJ_per_mol": {"ωB97M-V": 13.7, "PBE0-D3(BJ)": 12.1, "r²SCAN-D4": 18.8, "LC-ωPBE-D3(BJ)": 10.9}}], "B3LYP-D4_harmonic_wavenumbers_cm⁻¹": "18 50 52 75 111 138 146 187 198 213 220 223 241 247 262 292 310 333 340 421 480 518 537 543 589 619 655 688 696 707 710 738 808 837 908 922 959 978 1011 1078 1151 1194 1223 1261 1307 1326 1337 1358 1379 1591 1732 1784 3077 3093 3600 3706 3721 3779 3783 3788", "B3LYP-D4_atoms_Å": "Ge 0.000 0.000 0.000; O -0.874 -1.305 1.076; C -0.340 -1.461 2.258; O -0.747 -2.255 3.093; C 0.853 -0.528 2.525; O 1.127 0.263 1.385; C 2.104 -1.323 2.915; O 2.595 -2.123 1.862; C 3.194 -0.392 3.469; O 4.419 -0.616 3.012; O 2.974 0.470 4.295; H 0.569 0.114 3.375; H 1.839 -1.995 3.747; O 1.139 1.508 -0.880; O -1.463 0.980 -0.198; O 0.415 -1.176 -1.265; H 2.574 -1.614 1.032; H 4.390 -1.356 2.368; H 2.104 1.413 -0.778; H 0.977 1.674 -1.827; H -1.315 1.798 -0.700; H 0.877 -0.774 -2.018", "forms_compared_with_outer_waters": {"about": "Each is from its own search, and as DFT left it. Their free energies are by ωB97M-V and the learned potential's vibrations, and are unsure by about 10 kJ/mol. ", "forms": [{"form": "[Ge(C₄H₄O₆)(OH)₂(H₂O)]", "spin": "singlet", "shape": "trigonal bipyramidal", "donors": {"carboxyl O of C₄H₄O₆": 1, "alcohol O of C₄H₄O₆": 1, "H₂O": 1, "OH": 2}, "the_ligands'_movable_protons_are_on": {"alcohol O": 1, "carboxyl O": 1}, "free_energy_kJ_per_mol": 0}, {"form": "[Ge(C₄H₄O₆)(OH)₂(H₂O)₂]", "spin": "singlet", "shape": "octahedral", "donors": {"carboxyl O of C₄H₄O₆": 1, "alcohol O of C₄H₄O₆": 1, "H₂O": 2, "OH": 2}, "the_ligands'_movable_protons_are_on": {"alcohol O": 1, "carboxyl O": 1}, "free_energy_kJ_per_mol": 20}, {"form": "[Ge(C₄H₅O₆)(OH)₃]", "spin": "singlet", "shape": "tetrahedral", "donors": {"alcohol O of C₄H₅O₆": 1, "OH": 3}, "the_ligands'_movable_protons_are_on": {"carboxyl O": 2, "alcohol O": 1}, "free_energy_kJ_per_mol": 31}]}, "its_clusters_with_outer_waters": [{"hydrogen_bonds_given_to_the_outer_waters": 4, "hydrogen_bonds_taken_from_them": 7, "ωB97M-V_charge_on_them_e": 0.1, "B3LYP-D4_bonds_to_the_centre_Å": {"alcohol O of C₄H₄O₆": [1.803], "carboxyl O of C₄H₄O₆": [1.935], "OH": [1.783, 1.787], "H₂O": [1.975]}, "ωB97M-V_chemical_potential_less_that_with_no_outer_waters_kJ_per_mol": -23.2}], "the_first_cluster's_B3LYP-D4_atoms_Å": "Ge 0.000 0.000 0.000; O -0.869 -1.301 1.138; C -0.581 -1.187 2.396; O -0.987 -1.958 3.263; C 0.318 0.013 2.715; O 0.676 0.680 1.527; C 1.558 -0.426 3.505; O 2.331 -1.421 2.882; C 2.417 0.790 3.875; O 3.726 0.590 3.847; O 1.955 1.870 4.197; H -0.270 0.688 3.360; H 1.205 -0.838 4.465; O 0.906 1.512 -0.891; O -1.583 0.459 -0.689; O 0.947 -1.268 -0.821; H 2.649 -1.161 1.965; H 3.905 -0.331 3.563; H 1.877 1.626 -0.616; H 0.838 1.497 -1.911; H -1.496 1.063 -1.445; H 1.105 -1.143 -1.794; O 0.035 -3.714 -3.356; H 0.454 -4.445 -3.836; H 0.164 -3.923 -2.397; O 2.885 -4.707 0.315; H 3.527 -4.022 0.072; H 2.649 -4.512 1.258; O 2.502 3.639 1.896; H 1.605 3.780 1.513; H 2.342 3.189 2.745; O 3.373 -0.936 0.500; H 2.612 -1.164 -0.078; H 3.463 0.037 0.393; O 1.979 -4.177 2.847; H 1.035 -4.345 2.618; H 2.045 -3.199 2.926; O 1.289 -1.317 -3.497; H 0.839 -2.203 -3.559; H 2.211 -1.470 -3.756; O 0.569 1.323 -3.434; H 1.164 1.836 -4.002; H 0.793 0.375 -3.599; O 3.309 1.837 0.056; H 3.106 2.502 0.773; H 3.975 2.249 -0.515; O 0.034 3.800 0.593; H 0.268 3.120 -0.073; H -0.110 4.616 0.088; O -0.655 -4.523 1.952; H -0.980 -3.693 2.353; H -0.407 -4.282 1.030; O 0.384 -3.938 -0.615; H 0.507 -2.959 -0.606; H 1.280 -4.277 -0.377; O -2.405 2.469 1.278; H -1.595 2.998 1.119; H -2.318 1.738 0.637"}], "run_times": ["a search by a learned potential (OrbMol-v2, with a cheap continuum), with single points by B3LYP-D4 in C-PCM water in PySCF, 2 runs (3 to 12 atoms): 18 to 79 s each on 8 vCPUs (AMD EPYC, Intel Xeon).", "relaxation of the likeliest forms by B3LYP-D4 in C-PCM water, in PySCF, 3 runs (3 to 12 atoms): 17 to 182 s each on 4 vCPUs (AMD EPYC).", "a search by a learned potential (OrbMol-v2, with a cheap continuum), with single points and forces by B3LYP-D4 in C-PCM water in PySCF (15 atoms): 105 s on 8 vCPUs (AMD EPYC).", "vibrations by B3LYP-D4 in C-PCM water, in PySCF, 2 runs (3 to 9 atoms): 5 to 108 s each on 4 vCPUs (AMD EPYC).", "def2-TZVPD single points in PySCF, in four functionals in SMD water, and in ωB97M-V also in C-PCM and a vacuum, 12 runs (3 to 19 atoms): 11 to 850 s each on 4 vCPUs (AMD EPYC, Intel Xeon).", "a search for forms with more bound waters by a learned potential (OrbMol-v2, with a cheap continuum), with single points by B3LYP-D4 in C-PCM water in PySCF, 2 runs (15 to 25 atoms): 37 to 67 s each on 8 vCPUs (Intel Xeon).", "a search of outer waters by a learned potential (OrbMol-v2, with a cheap continuum), 9 runs (45 to 61 atoms): 474 to 1,475 s each on 32 vCPUs (AMD EPYC, Intel Xeon).", "relaxation with outer waters by B3LYP-D4 in C-PCM water, in PySCF, 6 runs (45 to 52 atoms): 493 to 943 s each on 16 vCPUs (AMD EPYC, Intel Xeon).", "vibrations with outer waters by B3LYP-D4 in C-PCM water, in PySCF, 12 runs (45 to 58 atoms): 1,365 to 2,712 s each on 32 vCPUs (AMD EPYC, Intel Xeon).", "def2-TZVPD single points in PySCF, in three functionals in SMD water, 6 runs (45 to 52 atoms): 527 to 1,460 s each on 16 vCPUs (AMD EPYC, Intel Xeon).", "a search by a learned potential (OrbMol-v2, with a cheap continuum), with single points by B3LYP-D4 in C-PCM water in PySCF, 2 runs (16 to 28 atoms): 230 to 377 s each on 16 vCPUs (AMD EPYC, Intel Xeon).", "relaxation of the likeliest forms by B3LYP-D4 in C-PCM water, in PySCF, 4 runs (16 to 25 atoms): 200 to 863 s each on 8 vCPUs (AMD EPYC).", "vibrations by B3LYP-D4 in C-PCM water, in PySCF, 4 runs (16 to 22 atoms): 182 to 910 s each on 16 vCPUs (AMD EPYC, Intel Xeon).", "a search by a learned potential (OrbMol-v2, with a cheap continuum), with single points and forces by B3LYP-D4 in C-PCM water in PySCF, 2 runs (25 to 28 atoms): 482 to 985 s each on 16 vCPUs (AMD EPYC).", "def2-TZVPD single points in PySCF, in four functionals in SMD water, and in ωB97M-V also in C-PCM and a vacuum, 8 runs (22 to 25 atoms): 424 to 795 s each on 8 vCPUs (AMD EPYC, Intel Xeon).", "relaxation with outer waters by B3LYP-D4 in C-PCM water, in PySCF, 3 runs (58 to 61 atoms): 885 to 1,091 s each on 32 vCPUs (AMD EPYC).", "def2-TZVPD single points in PySCF, in three functionals in SMD water, 3 runs (58 to 61 atoms): 1,123 to 1,414 s each on 32 vCPUs (AMD EPYC)."]}